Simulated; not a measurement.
{"material": "amorphous P₀.₆Si₀.₄O₁.₆₇N₀.₄₂ on Si", "family": "amorphous insulators on silicon, germanium and other cubic channels", "design": {"channel": "Si", "host": "P", "guest": "Si", "share": 0.4, "nitrogen": 0.2}, "what": "one periodic stack of amorphous P₀.₆Si₀.₄O₁.₆₇N₀.₄₂ and Si(001), with two interfaces", "formula": "N20O78P24Si104", "method": "A stack is periodic, with two abrupt interfaces on Si(001), and has no native oxide, interlayer, hydrogen or fixed charge. The insulator has just enough extra anions to take the electrons of the faces' cut bonds. The insulator was melted and quenched between the faces by the learned potential PET-MAD, with every mass set to 25 u, under restraints that keep the channel whole, its back bonds free of anions, the anions apart and the film unpolarised. Then r²SCAN relaxed it for up to about eight steps at one k-point, with the channel's inner planes held, and lined up the two sides by the potentials at their atoms. The insulator's edges are medians over 4 cells of the glass alone, which PET-MAD quenched and r²SCAN relaxed. They are from PBE0 with 1/ε∞ of exact exchange, in one snapshot of PET-MAD's zero-point and 300 K vibrations. The channel's edges are HSE06's at r²SCAN's lattice, with the valence edge raised as spin–orbit coupling raises r²SCAN's. The code is our DFT code, but for the channel's lattice and spin–orbit shift and the glass's ε∞, which are VASP's.", "check_against_measurements": {"summary": "This method failed its check, against internal photoemission from one group on 12 channels and photoemission from seven groups on silicon. Between channels, a change in the insulator's conduction edge over the channel's valence edge was 0.68 eV off (root mean square), where 0.5 was allowed and predicting no change gives 0.70. A change of insulator was 0.69 eV off for electrons, against 0.64, and 0.87 for holes, against 0.92. Without silica, both were about twice as far off as predicting no change. Against internal photoemission, the conduction edges of insulators other than silica lay 0.5 eV too low on silicon, on average, and 0.5 eV too high on germanium. Barriers for holes were 0.7 eV too high on average, and Al₂O₃'s and HfO₂'s on silicon 0.9 to 2.3 eV too high. Nine of the alloy channels weren't compared, SiGe among them. The channel's gap, which the barrier for electrons subtracts, is unchecked, as are the density, the permittivity and the bonds.", "properties": {}}, "caveats": ["The potential feels no long-range field, and it sets where the ions near the interface end up, and so the interface's dipole. Melting eight pairs again in r²SCAN moved their mean barriers by up to 0.7 eV, and the standard errors leave that out.", "A stack has a gap if r²SCAN gives it over 0.3 eV at its one k-point. The others are averaged in, and the mean is unsound if they are the majority.", "By our own rule, a cell is partly crystallised if its cations' strongest Bragg peak is over half a perfect crystal's. Glassy ones have 0.15 to 0.4 of it, and some lie between.", "The hybrid's gaps of these glasses can miss those of real films by about 2 eV either way. Silica's is 9.9 eV against a measured 8.9 (Afanas'ev and Stesmans, 2000)."], "this_stack": {"electron_barrier_ev": null, "hole_barrier_ev": null, "r2scan_gap_at_one_k_point_ev": 0.081}, "mean_of_all_stacks": {"electron_barrier_ev": null, "hole_barrier_ev": null, "percent_with_a_gap": 20.0}, "partly_crystallised": false, "strongest_bragg_peak_of_the_cations": 0.197, "mean_atom_of_the_channel_faces": {"bonds_to_insulator_anions": 2.125, "bonds_to_insulator_cations": 0.125, "bonds_along_the_face": 0.0, "share_with_under_four_bonds": 0.0}, "largest_force_left_ev_angstrom": 0.158, "quench_ps": 13.8, "structure_from_learned_potential": {"lattice_angstrom": [[10.88, 0.0, 0.0], [0.0, 10.88, 0.0], [0.0, 0.0, 34.859]], "sites_fractional": [["Si", 0.9275, 0.9886, 0.4101], ["Si", 0.2512, 0.2391, 0.3925], ["Si", 0.0591, 0.5472, 0.3932], ["Si", 0.2536, 0.7411, 0.3826], ["Si", 0.4709, 0.9567, 0.3855], ["Si", 0.7436, 0.2461, 0.3887], ["Si", 0.5619, 0.5385, 0.3944], ["Si", 0.7616, 0.7513, 0.3889], ["Si", 0.1252, 0.3713, 0.3552], ["Si", 0.3776, 0.1216, 0.3514], ["Si", 0.1386, 0.8672, 0.3436], ["Si", 0.3941, 0.6138, 0.3526], ["Si", 0.6321, 0.382, 0.3504], ["Si", 0.8737, 0.1103, 0.3539], ["Si", 0.6314, 0.8701, 0.3499], ["Si", 0.8933, 0.625, 0.3531], ["Si", 0.9991, 0.2471, 0.3151], ["Si", 0.2537, 0.0063, 0.3104], ["Si", 0.9992, 0.7512, 0.3107], ["Si", 0.2543, 0.4942, 0.3144], ["Si", 0.5018, 0.2536, 0.313], ["Si", 0.7498, 0.9998, 0.3118], ["Si", 0.5015, 0.7471, 0.3117], ["Si", 0.7598, 0.505, 0.3127], ["Si", 0.125, 0.125, 0.2731], ["Si", 0.375, 0.375, 0.2731], ["Si", 0.125, 0.625, 0.2731], ["Si", 0.375, 0.875, 0.2731], ["Si", 0.625, 0.125, 0.2731], ["Si", 0.875, 0.375, 0.2731], ["Si", 0.625, 0.625, 0.2731], ["Si", 0.875, 0.875, 0.2731], ["Si", 0.0, 0.0, 0.2341], ["Si", 0.25, 0.25, 0.2341], ["Si", 0.0, 0.5, 0.2341], ["Si", 0.25, 0.75, 0.2341], ["Si", 0.5, 0.0, 0.2341], ["Si", 0.75, 0.25, 0.2341], ["Si", 0.5, 0.5, 0.2341], ["Si", 0.75, 0.75, 0.2341], ["Si", 0.125, 0.375, 0.1951], ["Si", 0.375, 0.125, 0.1951], ["Si", 0.125, 0.875, 0.1951], ["Si", 0.375, 0.625, 0.1951], ["Si", 0.625, 0.375, 0.1951], ["Si", 0.875, 0.125, 0.1951], ["Si", 0.625, 0.875, 0.1951], ["Si", 0.875, 0.625, 0.1951], ["Si", 0.0, 0.25, 0.1561], ["Si", 0.25, 0.0, 0.1561], ["Si", 0.0, 0.75, 0.1561], ["Si", 0.25, 0.5, 0.1561], ["Si", 0.5, 0.25, 0.1561], ["Si", 0.75, 0.0, 0.1561], ["Si", 0.5, 0.75, 0.1561], ["Si", 0.75, 0.5, 0.1561], ["Si", 0.125, 0.125, 0.117], ["Si", 0.375, 0.375, 0.117], ["Si", 0.125, 0.625, 0.117], ["Si", 0.375, 0.875, 0.117], ["Si", 0.625, 0.125, 0.117], ["Si", 0.875, 0.375, 0.117], ["Si", 0.625, 0.625, 0.117], ["Si", 0.875, 0.875, 0.117], ["Si", 0.0009, 0.004, 0.0762], ["Si", 0.2506, 0.2529, 0.077], ["Si", 0.996, 0.5004, 0.0778], ["Si", 0.2479, 0.755, 0.0773], ["Si", 0.4952, 0.0045, 0.0787], ["Si", 0.7538, 0.2539, 0.0759], ["Si", 0.4956, 0.5017, 0.0762], ["Si", 0.7459, 0.7562, 0.0798], ["Si", 0.1256, 0.3778, 0.039], ["Si", 0.3795, 0.1347, 0.0374], ["Si", 0.1277, 0.8838, 0.0363], ["Si", 0.3746, 0.635, 0.0377], ["Si", 0.6253, 0.3813, 0.0365], ["Si", 0.8884, 0.135, 0.035], ["Si", 0.6094, 0.8675, 0.0418], ["Si", 0.8751, 0.6393, 0.0415], ["Si", 0.0125, 0.2689, 0.9909], ["Si", 0.2844, 0.9845, 0.9997], ["Si", 0.0174, 0.7381, 0.9994], ["Si", 0.2216, 0.5294, 0.0018], ["Si", 0.533, 0.2261, 0.9969], ["Si", 0.729, 0.0113, 0.0112], ["Si", 0.4864, 0.7587, 0.992], ["Si", 0.7187, 0.5515, 0.0053], ["O", 0.2153, 0.8797, 0.7674], ["O", 0.6077, 0.0831, 0.6296], ["O", 0.1945, 0.4356, 0.8951], ["O", 0.6597, 0.6505, 0.4062], ["O", 0.8994, 0.1643, 0.8956], ["O", 0.1412, 0.6633, 0.781], ["Si", 0.3512, 0.1698, 0.8462], ["P", 0.0798, 0.727, 0.5141], ["O", 0.9928, 0.813, 0.7566], ["P", 0.2352, 0.5498, 0.7953], ["O", 0.7044, 0.5758, 0.7669], ["O", 0.0631, 0.2422, 0.9473], ["N", 0.4347, 0.0065, 0.7614], ["O", 0.509, 0.9162, 0.5804], ["O", 0.4543, 0.7454, 0.868], ["O", 0.2927, 0.6381, 0.9122], ["O", 0.451, 0.2194, 0.7451], ["O", 0.7105, 0.0316, 0.5616], ["O", 0.8597, 0.9444, 0.9094], ["O", 0.6657, 0.1309, 0.7729], ["Si", 0.734, 0.8404, 0.6668], ["O", 0.7517, 0.3149, 0.9427], ["Si", 0.8473, 0.8464, 0.7453], ["P", 0.4681, 0.6526, 0.8342], ["O", 0.0742, 0.9639, 0.4225], ["O", 0.4212, 0.7811, 0.4748], ["Si", 0.2617, 0.0249, 0.9109], ["O", 0.687, 0.1107, 0.9077], ["N", 0.5178, 0.5205, 0.8439], ["O", 0.8542, 0.1521, 0.514], ["O", 0.4857, 0.7014, 0.6092], ["N", 0.3617, 0.8454, 0.404], ["O", 0.6236, 0.9326, 0.6837], ["O", 0.0726, 0.283, 0.8658], ["O", 0.0107, 0.6002, 0.5134], ["O", 0.9549, 0.7942, 0.9584], ["P", 0.3596, 0.6942, 0.5052], ["O", 0.998, 0.4955, 0.4351], ["N", 0.3371, 0.352, 0.413], ["Si", 0.2976, 0.4942, 0.9237], ["P", 0.8522, 0.4205, 0.9433], ["N", 0.1596, 0.6515, 0.4075], ["P", 0.3966, 0.1029, 0.7239], ["N", 0.6129, 0.6494, 0.982], ["O", 0.4859, 0.1673, 0.8232], ["O", 0.7469, 0.803, 0.776], ["P", 0.9798, 0.9495, 0.6374], ["O", 0.9931, 0.2915, 0.4665], ["P", 0.7038, 0.6724, 0.7962], ["O", 0.2611, 0.0428, 0.9579], ["O", 0.2635, 0.0666, 0.8109], ["P", 0.4522, 0.3554, 0.4377], ["O", 0.3848, 0.8762, 0.9988], ["Si", 0.7421, 0.6626, 0.57], ["N", 0.4916, 0.9885, 0.4362], ["P", 0.9002, 0.9261, 0.9525], ["N", 0.4418, 0.083, 0.6821], ["Si", 0.7521, 0.0453, 0.5169], ["N", 0.2894, 0.4512, 0.9681], ["P", 0.5869, 0.6201, 0.6382], ["O", 0.5253, 0.2502, 0.9503], ["O", 0.3268, 0.6405, 0.8206], ["O", 0.6144, 0.5438, 0.9116], ["Si", 0.372, 0.7622, 0.9085], ["O", 0.6401, 0.7108, 0.6669], ["O", 0.0818, 0.0212, 0.6516], ["O", 0.7854, 0.5558, 0.5421], ["O", 0.8047, 0.9141, 0.5011], ["O", 0.7851, 0.0309, 0.8459], ["P", 0.8062, 0.0604, 0.8859], ["O", 0.8103, 0.6848, 0.4792], ["Si", 0.8643, 0.8203, 0.4701], ["P", 0.0952, 0.7986, 0.7877], ["O", 0.8396, 0.4433, 0.4816], ["O", 0.0088, 0.7998, 0.6277], ["O", 0.8544, 0.9534, 0.6565], ["Si", 0.0446, 0.1914, 0.9035], ["O", 0.7751, 0.9268, 0.9741], ["O", 0.9569, 0.9603, 0.5896], ["P", 0.5396, 0.4616, 0.8836], ["N", 0.3642, 0.105, 0.8873], ["O", 0.1142, 0.6306, 0.9877], ["O", 0.8607, 0.7543, 0.5718], ["N", 0.7852, 0.5433, 0.9592], ["P", 0.1572, 0.0368, 0.4542], ["O", 0.6075, 0.3347, 0.8826], ["P", 0.7326, 0.0891, 0.7357], ["O", 0.1444, 0.4864, 0.8284], ["Si", 0.8631, 0.5702, 0.503], ["O", 0.5426, 0.7129, 0.802], ["O", 0.6329, 0.0833, 0.4921], ["O", 0.8827, 0.0862, 0.4434], ["O", 0.2798, 0.876, 0.9048], ["O", 0.6491, 0.1585, 0.4157], ["O", 0.9852, 0.0205, 0.9671], ["P", 0.683, 0.6389, 0.9396], ["N", 0.8386, 0.0027, 0.7399], ["P", 0.9832, 0.8183, 0.5831], ["O", 0.9184, 0.3863, 0.9823], ["O", 0.7499, 0.6696, 0.8355], ["O", 0.2073, 0.1444, 0.4276], ["P", 0.2844, 0.0016, 0.7737], ["N", 0.8449, 0.851, 0.4225], ["O", 0.4229, 0.4315, 0.9059], ["O", 0.6336, 0.1146, 0.9956], ["P", 0.586, 0.0681, 0.6742], ["O", 0.5216, 0.5115, 0.6499], ["N", 0.2654, 0.9511, 0.469], ["Si", 0.6407, 0.977, 0.5977], ["O", 0.1217, 0.0671, 0.8979], ["N", 0.0896, 0.7828, 0.5556], ["O", 0.4028, 0.5685, 0.5061], ["P", 0.9107, 0.3883, 0.4458], ["P", 0.5013, 0.7775, 0.5726], ["O", 0.0135, 0.8062, 0.4838], ["O", 0.4818, 0.2396, 0.4627], ["O", 0.3878, 0.7645, 0.5458], ["P", 0.1818, 0.3713, 0.8558], ["Si", 0.5171, 0.1366, 0.7809], ["O", 0.7011, 0.8582, 0.6181], ["O", 0.7218, 0.7477, 0.919], ["O", 0.0754, 0.8442, 0.8261], ["N", 0.5462, 0.4599, 0.4376], ["N", 0.6748, 0.153, 0.6997], ["Si", 0.9563, 0.1509, 0.4797], ["O", 0.8175, 0.7899, 0.7027], ["O", 0.6969, 0.5982, 0.6089], ["N", 0.8291, 0.3432, 0.4138], ["O", 0.6201, 0.735, 0.5514], ["Si", 0.5688, 0.1165, 0.452], ["O", 0.2151, 0.7064, 0.4998], ["O", 0.2542, 0.0827, 0.7339], ["N", 0.2914, 0.3067, 0.8365], ["Si", 0.639, 0.2472, 0.9205], ["P", 0.3758, 0.8973, 0.4473], ["O", 0.9232, 0.4317, 0.9082], ["O", 0.4664, 0.7673, 0.9439], ["N", 0.0832, 0.0784, 0.4898]]}, "structure_after_r2scan": {"lattice_angstrom": [[10.88, 0.0, 0.0], [0.0, 10.88, 0.0], [0.0, 0.0, 34.859]], "sites_fractional": [["Si", 0.9151, 0.9945, 0.4115], ["Si", 0.2457, 0.2396, 0.3923], ["Si", 0.056, 0.5457, 0.3936], ["Si", 0.2456, 0.7427, 0.3834], ["Si", 0.4655, 0.9577, 0.3862], ["Si", 0.7371, 0.2447, 0.3883], ["Si", 0.5557, 0.5398, 0.3941], ["Si", 0.7541, 0.7525, 0.388], ["Si", 0.1218, 0.3723, 0.3553], ["Si", 0.3726, 0.1203, 0.3518], ["Si", 0.1295, 0.8728, 0.3456], ["Si", 0.3889, 0.6169, 0.3526], ["Si", 0.6271, 0.3826, 0.3502], ["Si", 0.8677, 0.1094, 0.354], ["Si", 0.6247, 0.8713, 0.35], ["Si", 0.8911, 0.6263, 0.3542], ["Si", 0.9972, 0.2468, 0.3151], ["Si", 0.2501, 0.0027, 0.3105], ["Si", 0.9985, 0.7513, 0.3111], ["Si", 0.2527, 0.4941, 0.3143], ["Si", 0.499, 0.2519, 0.3131], ["Si", 0.7468, 0.9975, 0.3116], ["Si", 0.4987, 0.7461, 0.3114], ["Si", 0.7587, 0.5048, 0.313], ["Si", 0.125, 0.125, 0.2731], ["Si", 0.375, 0.375, 0.2731], ["Si", 0.125, 0.625, 0.2731], ["Si", 0.375, 0.875, 0.2731], ["Si", 0.625, 0.125, 0.2731], ["Si", 0.875, 0.375, 0.2731], ["Si", 0.625, 0.625, 0.2731], ["Si", 0.875, 0.875, 0.2731], ["Si", 0.0, 0.0, 0.2341], ["Si", 0.25, 0.25, 0.2341], ["Si", 0.0, 0.5, 0.2341], ["Si", 0.25, 0.75, 0.2341], ["Si", 0.5, 0.0, 0.2341], ["Si", 0.75, 0.25, 0.2341], ["Si", 0.5, 0.5, 0.2341], ["Si", 0.75, 0.75, 0.2341], ["Si", 0.125, 0.375, 0.1951], ["Si", 0.375, 0.125, 0.1951], ["Si", 0.125, 0.875, 0.1951], ["Si", 0.375, 0.625, 0.1951], ["Si", 0.625, 0.375, 0.1951], ["Si", 0.875, 0.125, 0.1951], ["Si", 0.625, 0.875, 0.1951], ["Si", 0.875, 0.625, 0.1951], ["Si", 0.0, 0.25, 0.1561], ["Si", 0.25, 0.0, 0.1561], ["Si", 0.0, 0.75, 0.1561], ["Si", 0.25, 0.5, 0.1561], ["Si", 0.5, 0.25, 0.1561], ["Si", 0.75, 0.0, 0.1561], ["Si", 0.5, 0.75, 0.1561], ["Si", 0.75, 0.5, 0.1561], ["Si", 0.125, 0.125, 0.117], ["Si", 0.375, 0.375, 0.117], ["Si", 0.125, 0.625, 0.117], ["Si", 0.375, 0.875, 0.117], ["Si", 0.625, 0.125, 0.117], ["Si", 0.875, 0.375, 0.117], ["Si", 0.625, 0.625, 0.117], ["Si", 0.875, 0.875, 0.117], ["Si", 0.0005, 0.0029, 0.0762], ["Si", 0.2483, 0.2534, 0.0775], ["Si", 0.9961, 0.4982, 0.078], ["Si", 0.2466, 0.7546, 0.0779], ["Si", 0.4934, 0.0045, 0.0795], ["Si", 0.7531, 0.2535, 0.076], ["Si", 0.4949, 0.5013, 0.0769], ["Si", 0.7471, 0.7544, 0.0802], ["Si", 0.1216, 0.3736, 0.0384], ["Si", 0.3733, 0.1309, 0.0384], ["Si", 0.1248, 0.8789, 0.0363], ["Si", 0.3703, 0.6312, 0.039], ["Si", 0.6211, 0.3788, 0.0369], ["Si", 0.8818, 0.1287, 0.0352], ["Si", 0.6041, 0.8617, 0.044], ["Si", 0.8728, 0.6334, 0.0415], ["Si", 0.0022, 0.2623, 0.9918], ["Si", 0.2822, 0.979, 0.0006], ["Si", 0.0151, 0.7303, 0.0002], ["Si", 0.2212, 0.5248, 0.0027], ["Si", 0.528, 0.2191, 0.9995], ["Si", 0.7222, 0.0031, 0.0127], ["Si", 0.4797, 0.7519, 0.9935], ["Si", 0.7143, 0.5484, 0.006], ["O", 0.1978, 0.8642, 0.7689], ["O", 0.5879, 0.0675, 0.6326], ["O", 0.1706, 0.4131, 0.8992], ["O", 0.6533, 0.6521, 0.4058], ["O", 0.8837, 0.1423, 0.8964], ["O", 0.1284, 0.6485, 0.7846], ["Si", 0.3325, 0.159, 0.8489], ["P", 0.057, 0.7265, 0.5134], ["O", 0.978, 0.7915, 0.7566], ["P", 0.2207, 0.5307, 0.7995], ["O", 0.6124, 0.5989, 0.7434], ["O", 0.048, 0.2297, 0.9478], ["N", 0.416, 0.9909, 0.7643], ["O", 0.4897, 0.9061, 0.5819], ["O", 0.4395, 0.7393, 0.8687], ["O", 0.2837, 0.615, 0.9078], ["O", 0.4365, 0.202, 0.7465], ["O", 0.6894, 0.0245, 0.5634], ["O", 0.8406, 0.9234, 0.9106], ["O", 0.6465, 0.1116, 0.7759], ["Si", 0.7136, 0.8227, 0.6681], ["O", 0.7455, 0.2945, 0.9459], ["Si", 0.8316, 0.8245, 0.7461], ["P", 0.4583, 0.6382, 0.8378], ["O", 0.0612, 0.9697, 0.4248], ["O", 0.4038, 0.7884, 0.4777], ["Si", 0.2473, 0.0086, 0.9125], ["O", 0.6719, 0.094, 0.9107], ["N", 0.5165, 0.5138, 0.8502], ["O", 0.8431, 0.1461, 0.5182], ["O", 0.468, 0.6918, 0.6101], ["N", 0.3549, 0.8478, 0.4054], ["O", 0.6001, 0.9097, 0.6852], ["O", 0.0507, 0.266, 0.8669], ["O", 0.9887, 0.6, 0.5111], ["O", 0.9439, 0.78, 0.9595], ["P", 0.3382, 0.6949, 0.5046], ["O", 0.9978, 0.4895, 0.4358], ["N", 0.3327, 0.3508, 0.4128], ["Si", 0.2842, 0.4743, 0.9235], ["P", 0.8387, 0.407, 0.9437], ["N", 0.1552, 0.6505, 0.4089], ["P", 0.3788, 0.0855, 0.7265], ["N", 0.6117, 0.6534, 0.9836], ["O", 0.466, 0.1608, 0.8248], ["O", 0.7305, 0.7734, 0.7751], ["P", 0.9567, 0.9314, 0.6395], ["O", 0.9713, 0.2961, 0.4717], ["P", 0.6609, 0.6387, 0.7807], ["O", 0.2482, 0.0329, 0.9589], ["O", 0.2421, 0.0517, 0.8126], ["P", 0.4458, 0.3591, 0.4379], ["O", 0.3923, 0.8805, 0.9977], ["Si", 0.7179, 0.6492, 0.5681], ["N", 0.4827, 0.9935, 0.4374], ["P", 0.8876, 0.9111, 0.9536], ["N", 0.4224, 0.0632, 0.6847], ["Si", 0.7357, 0.0447, 0.5191], ["N", 0.2904, 0.4471, 0.969], ["P", 0.5678, 0.6042, 0.6372], ["O", 0.5142, 0.2416, 0.9527], ["O", 0.3182, 0.6188, 0.823], ["O", 0.5655, 0.5163, 0.9238], ["Si", 0.3556, 0.7445, 0.9095], ["O", 0.6287, 0.69, 0.6655], ["O", 0.0628, 0.9955, 0.6542], ["O", 0.7642, 0.5478, 0.5389], ["O", 0.7846, 0.9135, 0.5026], ["O", 0.7608, 0.012, 0.8481], ["P", 0.7873, 0.0407, 0.8879], ["O", 0.7885, 0.6909, 0.4792], ["Si", 0.8443, 0.8254, 0.4699], ["P", 0.0769, 0.7811, 0.7893], ["O", 0.8166, 0.4508, 0.4756], ["O", 0.9797, 0.7814, 0.6279], ["O", 0.8324, 0.9403, 0.6587], ["Si", 0.0276, 0.1729, 0.9049], ["O", 0.7642, 0.9129, 0.976], ["O", 0.9326, 0.9476, 0.592], ["P", 0.5208, 0.4413, 0.8882], ["N", 0.3507, 0.0861, 0.8882], ["O", 0.1155, 0.6268, 0.9878], ["O", 0.834, 0.7434, 0.5718], ["N", 0.7674, 0.5287, 0.9585], ["P", 0.1446, 0.0451, 0.455], ["O", 0.6006, 0.3218, 0.8861], ["P", 0.7146, 0.0678, 0.7392], ["O", 0.1263, 0.4763, 0.8329], ["Si", 0.8409, 0.571, 0.4999], ["O", 0.5319, 0.6973, 0.8049], ["O", 0.6201, 0.0893, 0.4941], ["O", 0.8694, 0.0867, 0.4468], ["O", 0.2625, 0.8583, 0.9075], ["O", 0.6418, 0.1651, 0.4175], ["O", 0.9728, 0.0079, 0.966], ["P", 0.6609, 0.6202, 0.9398], ["N", 0.8197, 0.981, 0.7435], ["P", 0.9564, 0.8064, 0.5837], ["O", 0.9126, 0.3828, 0.9819], ["O", 0.7347, 0.5662, 0.8074], ["O", 0.1902, 0.1535, 0.4282], ["P", 0.2655, 0.9859, 0.7761], ["N", 0.8311, 0.8566, 0.4225], ["O", 0.3954, 0.3964, 0.9015], ["O", 0.6288, 0.1076, 0.9965], ["P", 0.5662, 0.0469, 0.6771], ["O", 0.5002, 0.4971, 0.6491], ["N", 0.254, 0.9593, 0.469], ["Si", 0.622, 0.9662, 0.5995], ["O", 0.108, 0.0512, 0.8988], ["N", 0.0621, 0.7757, 0.5558], ["O", 0.3791, 0.5688, 0.5036], ["P", 0.9032, 0.3875, 0.4447], ["P", 0.4799, 0.7681, 0.5733], ["O", 0.9935, 0.8102, 0.4842], ["O", 0.4738, 0.2451, 0.4643], ["O", 0.3647, 0.7547, 0.5477], ["P", 0.1592, 0.3559, 0.8588], ["Si", 0.4981, 0.1211, 0.7835], ["O", 0.6821, 0.8469, 0.6193], ["O", 0.6913, 0.7113, 0.9109], ["O", 0.0509, 0.833, 0.8265], ["N", 0.5412, 0.4624, 0.4374], ["N", 0.657, 0.1277, 0.7027], ["Si", 0.9426, 0.1522, 0.4829], ["O", 0.8027, 0.7724, 0.7027], ["O", 0.6723, 0.5803, 0.6061], ["N", 0.835, 0.3367, 0.4107], ["O", 0.5965, 0.7253, 0.5511], ["Si", 0.559, 0.1226, 0.4532], ["O", 0.1938, 0.7117, 0.5003], ["O", 0.2366, 0.067, 0.7359], ["N", 0.2676, 0.2927, 0.838], ["Si", 0.6295, 0.2322, 0.9238], ["P", 0.3646, 0.9041, 0.4479], ["O", 0.9011, 0.4164, 0.907], ["O", 0.4451, 0.7437, 0.9459], ["N", 0.0741, 0.0858, 0.4914]]}, "definitions": "The barrier for holes is the channel's valence edge less the insulator's, and that for electrons is the insulator's conduction edge less the channel's. By our own rule, the glass's valence edge passes over one filled level for every 20 anions, which in oxides usually puts it 0.2 to 0.7 eV under the highest, and with nitrogen can put it further. Its conduction edge passes over up to as many empty levels that are spread over fewer than ten atoms.", "notes_on_the_results": {"why_null": "Most of this design's stacks have no gap, so charge can cross their interfaces and pin the line-up. The mean barriers are left null, as are those of each stack with no gap."}, "run_times": ["r²SCAN and HSE06 on the channel's crystal in our DFT code (8 atoms): 26 s on 16 vCPUs (Intel Xeon).", "melt, quench and vibrations of the glass with PET-MAD, 6 runs (114 atoms): 2,068 to 2,422 s each on 4 vCPUs (AMD EPYC).", "r²SCAN relaxation of the glass in our DFT code, 4 runs (114 atoms): 486 to 1,021 s each on 16 vCPUs (AMD EPYC, Intel Xeon).", "levels of the glass in our DFT code, once with HSE06 and twice with dielectric-dependent PBE0, 4 runs (114 atoms): 433 to 533 s each on 16 vCPUs (Intel Xeon).", "r²SCAN relaxation of the glass in our DFT code, with no result, 2 runs: 834 to 1,367 s each on 16 vCPUs (AMD EPYC, Intel Xeon).", "melt and quench of the insulator on the channel with PET-MAD, 10 runs (226 atoms): 649 to 1,453 s each on 16 vCPUs (AMD EPYC, Intel Xeon).", "r²SCAN relaxation of the stack in our DFT code, 10 runs (226 atoms): 111 to 513 s each on 16 vCPUs (AMD EPYC, Intel Xeon)."]}